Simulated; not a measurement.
{"formula": "Ti4Ge3Si", "space_group": "P2_1/m", "property": "dilute substitutional solute", "of": {"solute": "Co"}, "method": {"name": "r²SCAN supercell, relaxed in a fixed cell and corrected for its strain", "program": "dft", "known_error": "In pure non-magnetic metals, plain r²SCAN missed 22 measured heats of solution by 0.13 eV on average and up to 0.5, 32 changes of volume by 0.6 Å³ and up to 3.8, with transition metals' the worst, and 18 bindings with a vacancy by 0.07 eV and up to 0.2, and all three heats at saturation were 0.3 to 0.7 eV too high; no compound was checked."}, "notes": ["One atom of Co took the place of one of Ge or Si or Ti in a supercell of 96 atoms that repeats every 10.2 Å, and the atoms were relaxed in the fixed cell. Each of eight unlike sites was calculated.", "No site between the atoms was calculated. Each relaxation kept its starting symmetry, so a lower form with less would have been missed. Zero-point motion and the entropy of vibrations are left out.", "An element's sites are numbered in the order in which the structure lists them."], "values": {"replaces": "Ge", "site": ["Ge", "2e", 0.6518, 0.25, 0.7735], "heat_of_solution_from_its_element_eV": 0.77, "chemical_potential_of_the_replaced_atom_for_that_heat_from_its_element_eV": 0.0, "heat_of_solution_at_saturation_eV": 1.62, "change_of_volume_Å3_per_solute_atom": -2.5, "solute_moment_μB": 0.9}, "structure": {"cell": {"a": 5.078, "b": 3.701, "c": 13.306, "beta": 90.22}, "sites": [["Ti", "2e", 0.1244, 0.25, 0.3367], ["Ti", "2e", 0.1334, 0.25, 0.8349], ["Ti", "2e", 0.3629, 0.25, 0.5926], ["Ti", "2e", 0.3672, 0.25, 0.0892], ["Ge", "2e", 0.6518, 0.25, 0.7735], ["Ge", "2e", 0.8376, 0.25, 0.5248], ["Ge", "2e", 0.8414, 0.25, 0.0261], ["Si", "2e", 0.6491, 0.25, 0.2731]], "relaxed_in": "r²SCAN", "starting_structure": "an ordered model of a disordered alloy, made by putting other elements into a structure from the Materials Project or the Crystallography Open Database and relaxing it with the learned potential PET-OMat"}, "ground_state": {"method": "r²SCAN", "program": "dft", "energy_above_hull_meV_per_atom": 32, "magnetic_order": "none"}, "notes_on_the_results": {"notes": ["Its heat of solution on Ge1 is 0.77 eV, counted from ferromagnetic fcc Co (space group Fm-3m, lower in r²SCAN than its usual form). That is for the growth of the host that favours the solute most, with a chemical potential, counted from the element at 0 K, of 0.00 eV for Ge, in equilibrium with solid Ti₅Ge₄ from the Materials Project and solid TiSi from the Materials Project. It would be 0.80 eV on Si, 0.83 eV on Ge3, 0.90 eV on Ge2, 1.29 eV on Ti3, 1.29 eV on Ti2, 1.38 eV on Ti4 and 1.40 eV on Ti1, in the growth that favours each. At saturation the heat on Ge1 is 1.62 eV, with chemical potentials, counted from the elements at 0 K, of −0.85 eV for Co and 0.00 eV for Ge, in equilibrium with solid Ti₅Ge₄ from the Materials Project, solid TiSi from the Materials Project and solid Ti₄Co₄Si₇ from the Materials Project. The higher that is, the less dissolves. The host lies 32 meV per atom above its competing phases, which set the chemical potentials. Its own atoms' are on average that much higher, and one element's may be several times that, which would shift the heats. r²SCAN puts the magnetic metal Co too low in energy beside many of its compounds, so a heat that is counted from it may be some tenths of an eV too high, above all where the solute loses its moment.", "Relaxing moves the nearest atoms: 2 Si by 0.10 Å inwards on average; 7 Ti by between 0.14 Å inwards and 0.03 Å outwards. By the cell's stress and the host's bulk modulus, each atom of Co would shrink the crystal by 2.5 Å³, or 16% of a mean atom's volume. The Co has a moment of 0.92 μB. A real solute's may fluctuate or be screened, which this calculation can't show, and its size and heat depend on it. The cell has a net moment of 1.14 μB, along the solute's."]}, "run_times": {"this_property": ["Choice of a supercell: 3 s on 16 vCPUs (AMD EPYC).", "r²SCAN single point, 11 runs: from 23 s (16 atoms, 576 k-points) to 4.9 min (96 atoms, 12 k-points, spin-polarised) on 16 vCPUs (AMD EPYC), summing to 31 min.", "r²SCAN single point, 8 runs (96 atoms, 96 k-points, spin-polarised): 10 to 16 min each on 32 vCPUs (AMD EPYC), summing to 99 min.", "r²SCAN relaxation in a fixed cell, 24 runs (96 atoms, 12 k-points): from 80 s (4 steps) to 8.3 min (spin-polarised, 5 steps) on 16 vCPUs (AMD EPYC), summing to 86 min.", "Together these used 84 vCPU-hours.", "Its runs, timed or not, include those on the perfect crystal, but not any shared ones behind its elements' energies and its competing phases."]}}